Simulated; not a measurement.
{"formula": "C20H8Cl2N4O4", "space_group": "P2_1/c", "property": "refractive index and optical absorption", "method": {"name": "r²SCAN+rVV10 by independent particles, moved to HSE06's gap, without excitons, local fields, phonons or spin–orbit coupling", "program": "dft", "known_error": "In our tests on three crystals of molecules or rare-gas atoms the refractive index was 6 to 9% too high, partly because their relaxed cells are denser than the measured ones."}, "notes": ["Local fields, which are strong in a molecule or a molecular ion, would lower the index most along its bonds, and can halve the birefringence, though they hardly changed a carbonate's.", "The onsets rest on HSE06's gap, which is too narrow in such crystals, and leave out excitons, which lower a real edge and so take back much of that error, or reverse it. In our two tests, that gap lay 0.3 and 0.4 eV above the measured edge of absorption.", "The remaining notes are on the crystal's structure and ground state.", "In a crystal of molecules, the gap in r²SCAN+rVV10 was typically 35 to 45% narrower than by G₀W₀ in our tests."], "values": {"refractive_index_at_long_wavelengths": 1.94, "electronic_permittivity": 3.74, "refractive_index_at_589_nm": 2.02, "refractive_index_at_589_nm_by_polarisation": {"at 21° from c": 1.58, "along b": 2.2, "at 25° from a": 2.22}, "birefringence_at_long_wavelengths": 0.543, "birefringence_at_589_nm": 0.637, "abbe_number": 13, "onset_of_direct_absorption_at_1_per_μm_eV": 3.24, "onset_above_band_gap_eV": 0.06, "onset_of_direct_absorption_at_10_per_μm_eV": 3.32, "direct_absorption_at_589_nm_per_μm": 0, "efficiency_of_an_ideal_solar_cell_0.5_μm_thick_by_direct_absorption_percent": 2.6}, "structure": {"cell": {"a": 7.938, "b": 7.52, "c": 13.46, "beta": 93.8}, "sites": [["C", "4e", 0.0268, 0.2235, 0.1413], ["C", "4e", 0.0738, 0.0984, 0.6317], ["C", "4e", 0.1377, 0.1087, 0.1947], ["C", "4e", 0.1617, 0.0221, 0.9249], ["C", "4e", 0.2285, 0.0496, 0.6779], ["C", "4e", 0.2729, 0.7352, 0.9268], ["C", "4e", 0.2903, 0.1747, 0.2344], ["C", "4e", 0.3391, 0.0305, 0.9648], ["C", "4e", 0.4057, 0.6408, 0.4663], ["C", "4e", 0.4304, 0.1784, 0.9981], ["H", "4e", -0.0061, 0.0011, 0.5931], ["H", "4e", 0.1071, 0.5292, 0.7048], ["H", "4e", 0.3795, 0.087, 0.2744], ["H", "4e", 0.3789, 0.188, 0.4948], ["O", "4e", 0.0616, 0.1427, 0.9165], ["O", "4e", 0.2822, 0.576, 0.9177], ["N", "4e", 0.1285, 0.6593, 0.4007], ["N", "4e", 0.3371, 0.1552, 0.7272], ["Cl", "4e", 0.289, 0.6731, 0.1731]], "relaxed_in": "r²SCAN+rVV10", "starting_structure": "a measured one from the Crystallography Open Database"}, "ground_state": {"method": "r²SCAN+rVV10", "program": "dft", "energy_above_hull_meV_per_atom": 281, "magnetic_order": "none"}, "notes_on_the_results": {"notes": ["Every transition is moved up by 0.78 eV, which makes the least direct gap 3.21 eV, as in HSE06. The band gap in HSE06 is 3.18 eV, and without phonons nothing is absorbed between the two.", "The transition across r²SCAN+rVV10's least direct gap, at Γ, is weak: its Kane energy 2|p|²/m is 0.04 eV, as a mean over polarisations. Several states lie at each end, and the Kane energy is summed over those at one end. The first transition at that point whose mean Kane energy is 1 eV or more lies 1.31 eV higher.", "The polarisations' onsets lie close together: their spread, from where one reaches 1 per μm to where all do, is 0.03 eV.", "Up to 10 eV, the mean ε₂, smoothed by 0.1 eV, has 5 peaks, of which the lowest in energy and the most prominent are 1.0 at 3.4 eV, 6.1 at 4.4 eV, 5.0 at 5.8 eV and 1.7 at 7.5 eV.", "Sunlight (AM1.5G) offers 1.1 mA/cm² above the band gap of 3.18 eV, of which a film 500 nm thick on a mirror, with no reflection at its front, absorbs 1.0. With only the radiative loss of a perfect absorber with that gap, a film's efficiency would be 2.6%.", "The remaining notes are on the crystal's structure and ground state.", "Its volume ends 6% smaller and its cell's c ends 6% shorter than in the measured structure from which it began. The calculation leaves out thermal and zero-point expansion."]}, "run_times": {"this_property": ["HSE06 single point with band energies (76 atoms, 12 k-points, bands at 7 k-points): 30 s on 32 vCPUs (AMD EPYC).", "r²SCAN+rVV10 single point with independent-particle optics (76 atoms, 24 k-points, 12-point k-mesh for the optics, 335 bands, k·p interpolation between the k-points): 53 s on 16 vCPUs (Intel Xeon).", "r²SCAN+rVV10 single point with independent-particle optics (76 atoms, 24 k-points, 1 k-point for the optics, 100 empty bands): 50 s on 16 vCPUs (Intel Xeon).", "Together these used 43 vCPU-minutes."]}}